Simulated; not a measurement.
{"formula": "Pd2InSn", "space_group": "Imma", "property": "electric field gradients and quadrupole couplings", "method": {"name": "r²SCAN", "program": "our DFT code", "known_error": "In our tests on 74 crystals, 83 quadrupole couplings of various elements lay typically 10% from the measured ones, and within 25% four times in five, though small ones can be far off."}, "notes": ["The gradients are for atoms at rest. Vzz is the tensor's principal value of largest size. A coupling is the size of eQVzz/h, for the isotope's tabulated quadrupole moment Q (Stone, IAEA, INDC(NDS)-0833, 2021). A site's number counts its element's sites in the structure's order.", "Spin–orbit coupling is left out, which can move the gradients at and beside In and Sn. In our tests it moved some heavy elements' by next to nothing, and Bi's in Bi₂Se₃ by over half."], "caution": "Some of these results are doubtful; see the notes after them.", "values": {"sites": {"Pd1": {"Vzz_1e21_V_per_m2": -1.89, "asymmetry": 0.11, "isotope": "105Pd", "quadrupole_coupling_size_MHz": 30.1, "highest_NQR_line_MHz": 9.01}, "Pd2": {"Vzz_1e21_V_per_m2": -2.68, "asymmetry": 0.17, "isotope": "105Pd", "quadrupole_coupling_size_MHz": 42.7, "highest_NQR_line_MHz": 12.7}, "In": {"Vzz_1e21_V_per_m2": -9.66, "asymmetry": 0.21, "Vzz_axis": "along c (towards a neighbouring Pd)", "isotope": "115In", "quadrupole_coupling_size_MHz": 180, "highest_NQR_line_MHz": 30.0}, "Sn": {"Vzz_1e21_V_per_m2": -11.3, "asymmetry": 0.31}}}, "structure": {"cell": {"a": 5.191, "b": 5.185, "c": 11.122}, "sites": [["Pd", "4e", 0, 0.25, 0.0783], ["Pd", "4e", 0, 0.25, 0.5795], ["In", "4e", 0, 0.25, 0.3337], ["Sn", "4e", 0, 0.25, 0.8365]], "relaxed_in": "r²SCAN", "starting_structure": "a calculated one from the Alexandria database"}, "ground_state": {"method": "r²SCAN", "program": "our DFT code", "energy_above_hull_meV_per_atom": 69, "magnetic_order": "none"}, "notes_on_the_results": {"notes": ["By Löwdin's projections, In's p orbital along the axis of Vzz holds 0.79 electrons, and the two across it 0.62 each on average. These counts move charge from anions to cations, so they compare only between sites with like neighbours, and to about 0.03 electron. In our tests an imbalance of under 0.2 electron followed the gradient poorly.", "The gradient at Pd1 and Pd2 is what is left of large parts that cancel. In our repeats of gradients over 0.3 × 10²¹ V/m² that passed our other checks, our DFT code's and VASP's sizes differed by over a quarter at 3 of 36 sites of Pd and 12 of 55 of Pt.", "At Pd1, Pd2 and Sn, a coarser mesh of k-points may change the gradient by up to a quarter, or by 0.04 × 10²¹ V/m² where it is small.", "The remaining notes are on the crystal's structure and ground state.", "Another structure of this formula, one from Alexandria in space group P2_1/c, lies 45 meV per atom below the crystal."]}, "run_times": {"this_property": ["Our DFT code, r²SCAN single point with electric field gradients, 2 runs (8 atoms): 9 s (1,152 k-points) and 15 s (2,880 k-points) on 16 vCPUs (Intel Xeon).", "Our DFT code, r²SCAN single point (8 atoms, 600 k-points): 21 s on 4 vCPUs (AMD EPYC).", "Together these used 7.8 vCPU-minutes."]}}